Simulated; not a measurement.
{"formula": "Ca2Ta2O7", "space_group": "Fd-3m", "property": "barrier to an ion's migration", "of": {"ion": "Ca", "charge": 2, "mechanism": "vacancy", "path": "the easiest"}, "method": {"name": "r²SCAN in a supercell, on paths from nudged elastic bands in the learned potential PET-MAD", "program": "The DFT code, with UPET 0.3.1 and ASE 3.30 for the paths", "known_error": "For doubly charged ions in crystals without moments we have compared only four barriers with measurements, which plain r²SCAN missed by 0.1 to 0.3 eV, three of them too low."}, "notes": ["The barrier is the least energy, above the lowest form of one isolated vacancy, at which the hops that were found join into an endless path. The energy to make the vacancy, its binding to other defects, and zero-point motion are left out.", "The supercell has 88 atoms and repeats every 10.4 Å, with the crystal's lattice held. The vacancy is made by removing Ca²⁺, against a uniform background charge, so no polaron goes with it.", "The potential's own figures and the size corrections come from structures that the learned potential PET-MAD relaxed and DFT didn't. The potential was trained on r²SCAN, and has no notion of charge.", "Each energy has its own size correction, for the strain between the defect and its periodic copies, which the potential finds in a cell of 176 atoms. By a sum over point charges, the charge's interaction with its copies makes the barrier too high by about 0.5 eV divided by the static permittivity, which wasn't calculated.", "The search follows a limited number of forms and hops, and can miss a lower path.", "Fixed settings of the search for hops, unless a run says otherwise: BFGS relaxes the defect's forms to 0.015 eV/Å or for 150 steps, whichever comes first. Each hop is first relaxed halfway along, in up to 5 of the roomiest ways past the atoms in between. Only hops that may bear on a barrier, and a few more, get a band, by one of those ways. Another way gets one only if its middle lies below that band's top, so a lower way can be missed. A band starts with 5 to 9 images between its ends, and has springs of 1 eV/Å² and the improved tangent. FIRE moves it to 0.3 eV/Å or for 25 steps, and then, with its top image climbing and looser limits for the others, to 0.04 eV/Å or for 80 steps. A band that passes a resting place is split there. A top image that hasn't settled is then moved on its own, by BFGS. A hop is given up if its ends relax to other places, if over 0.12 eV/Å is left on its top image, or if an atom jumps over 2.2 Å between images. In a larger cell BFGS relaxes each form and saddle to 0.01 eV/Å or for 110 steps, with a saddle kept from moving along its band. Any band still running 120 minutes into the search is stopped, and so is any relaxation at 180 minutes.", "Fixed settings of DFT's correction of a hop: it takes up to 10 quasi-Newton steps, which start from the potential's force constants and move no atom over 0.2 Å. They end once the next is predicted to change the energy by under 0.02 eV, or 0.06 after the last that is allowed, and that change is added. A saddle whose first forces reach 0.15 eV/Å (rms) is also tested by a step off it, if any step is left.", "The values leave out spin–orbit coupling.", "The remaining notes are on the crystal's structure and ground state.", "A real form can lie above another if it is made at high pressure or temperature. DFT can also misrank two forms, as r²SCAN puts rutile above anatase, and hcp Co above bcc.", "The gap in r²SCAN is typically 20 to 30% too narrow, by our tests."], "values": {"barrier_eV": 2.12, "path_crosses_the_crystal": "in all three directions", "hops_calculated_in_DFT": [{"between": "two Ca sites", "length_Å": 3.69, "direction": "along ⟨110⟩", "saddle_above_the_lowest_form_eV": 2.12}], "neighbours_of_the_moving_ion": {"at_the_limiting_saddle": "2 O at 2.01 to 2.23 Å", "nearest_other_atom_there": "O at 2.44 Å", "nearest_O_there_had_they_not_moved": "1.54 to 2.00 Å", "nearest_O_when_it_is_on_its_lattice_site": "2 at 2.26 Å"}, "size_correction_in_the_barrier_eV": -0.06, "by_the_learned_potential_alone": {"barrier_eV": 2.15, "energies_along_the_limiting_hop_without_size_correction_eV": [0.0, 0.38, 1.26, 1.97, 2.2, 2.02, 1.32, 0.41, 0.01], "limiting_hop_bows_by_Å": 0.7}}, "structure": {"origin_choice": 2, "cell": {"a": 10.432}, "sites": [["Ca", "16c", 0, 0, 0], ["Ta", "16d", 0.5, 0.5, 0.5], ["O", "8a", 0.125, 0.125, 0.125], ["O", "48f", 0.4326, 0.125, 0.125]], "relaxed_in": "r²SCAN", "starting_structure": "a measured one from the Crystallography Open Database"}, "ground_state": {"method": "r²SCAN", "program": "dft", "energy_above_hull_meV_per_atom": 15, "magnetic_order": "none"}, "notes_on_the_results": {"notes": ["On the potential's vacancy and saddle, r²SCAN found forces of 0.17 eV/Å (rms). Relaxing them in r²SCAN moved atoms by up to 0.06 Å. That took 2 steps for the vacancy and 1 step for the saddle.", "In the supercell the potential has 2.20 eV for the saddle that limits its own easiest path, and on the same structures, with no atom moved, a second potential, PET-OMat, has 2.12 eV.", "The remaining notes are on the crystal's structure and ground state.", "The crystal lies 15 meV per atom above another structure of this formula, one built by analogy with a form of Ca₂Nb₂O₇, in space group P2_1."]}, "run_times": {"this_property": ["The learned potential PET-MAD, relaxations and nudged elastic bands for a vacancy's hops, then single points of the smaller cell in PET-OMat (87 atoms, at least 1 path, minima and saddles relaxed again with 175 atoms): 2.2 min on 16 vCPUs (AMD EPYC).", "The learned potential PET-MAD, finite-difference Hessian to precondition DFT's steps, 2 runs (87 atoms): 1.7 to 1.8 min each on 4 vCPUs (AMD EPYC).", "r²SCAN single point, 6 runs (87 atoms, 1 k-point, charged cell): 25 to 34 s each on 4 vCPUs (AMD EPYC), summing to 2.8 min.", "Together these used 61 vCPU-minutes."]}}